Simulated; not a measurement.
{"formula": "Rb2HfI5Br", "space_group": "I4mm", "property": "band gap", "method": {"name": "HSE06, without phonons or spin–orbit coupling, but for the values that name the coupling", "program": "dft", "known_error": "In our tests on 150 semiconductors to which it gave 1 to 4 eV, HSE06 missed the measured gap by 0.3 eV on average, and was up to about 1 eV too narrow in ionic ones."}, "notes": ["The change that spin–orbit coupling makes to the gap is from HSE06 made self-consistent with it.", "In our tests on 16 gaps under 4 eV, HSE06 with the coupling was 0.2 eV narrower than measured on average, and it can be 1 eV narrower in an ionic crystal."], "structure": {"cell": {"a": 8.13, "c": 11.049}, "sites": [["Rb", "4b", 0, 0.5, 0], ["Hf", "2a", 0, 0, 0.245], ["I", "2a", 0, 0, 0.5012], ["I", "8c", 0.2475, 0.2475, 0.2501], ["Br", "2a", 0, 0, 0.0115]], "relaxed_in": "r²SCAN+rVV10", "starting_structure": "a calculated one from the Alexandria database"}, "values": {"band_gap_eV": 2.92, "gap_type": "direct", "valence_top_at": "Γ", "conduction_bottom_at": "Γ", "least_direct_gap_eV": 2.92, "band_gap_with_spin_orbit_eV": 2.63, "least_direct_gap_with_spin_orbit_eV": 2.63}, "ground_state": {"method": "r²SCAN+rVV10", "program": "dft", "energy_above_hull_meV_per_atom": 12, "band_gap_eV": 2.31, "band_gap_with_spin_orbit_eV": 2.05, "magnetic_order": "none"}, "run_times": {"this_property": ["HSE06 single point with band energies (9 atoms, 3×3×3 k-mesh, bands at 8 k-points): 38 s on 16 vCPUs (Intel Xeon).", "HSE06 single point (9 atoms, 16 k-points): 7 s on 16 vCPUs (AMD EPYC).", "HSE06+SOC single point (9 atoms, 16 k-points): 89 s on 16 vCPUs (Intel Xeon).", "Together these used 36 vCPU-minutes."]}}